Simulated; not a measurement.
{"formula": "NaGaBr3", "space_group": "P2_1/m", "property": "relaxed structure and formation energy", "method": {"name": "r²SCAN+rVV10", "program": "dft"}, "notes": ["A learned potential took the relaxation's first steps, and DFT finished it. No distortion of lower symmetry was looked for, except any that an order of spins or orbitals brings, so the crystal may be unstable against one.", "The hull is built from a list of measured and predicted phases of these elements, in the same method. Most of those were relaxed by a learned potential and then loosely by DFT, which in a few left the potential's cell as it was.", "A label such as Na1 counts that element's sites, in the structure's order.", "The formation energy is relative to bcc Na, α-Ga and solid Br₂.", "Our list of phases has no other structure of this formula, so none was compared.", "The gap of a halide in r²SCAN+rVV10 is typically 25 to 35% too narrow, by our tests."], "values": {"formation_energy_eV_per_atom": -1.26, "energy_above_hull_meV_per_atom": 0, "cohesive_energy_eV_per_atom": 2.98, "band_gap_eV": 3.59, "gap_is_direct": true, "least_direct_gap_eV": 3.59, "density_g_per_cm3": 3.67, "volume_Å3_per_atom": 30.09, "magnetic_order": "none", "dimensions_of_bonding": 3, "is_polar": false, "nearest_neighbours_Å": {"Ga–Br": 2.39, "Na–Br": 2.89}, "neighbours": {"Na1": "6 Br (2 at 2.90, 2 at 2.92 and 2 at 2.95 Å) [NaBr₆ octahedron, angles 82 to 98°]", "Na2": "6 Br (2 at 2.89, 2 at 2.93 and 2 at 3.03 Å) [NaBr₆ octahedron, angles 82 to 98°]", "Ga1 and Ga2": "3 Br at 2.39 to 2.41 Å and 1 Ga at 2.42 Å [GaBr₃, with angles of 101, 104 and 105°]", "Br1, Br2, Br3 and Br4": "1 Ga at 2.39 to 2.41 Å and 2 Na at 2.89 to 3.03 Å"}, "shortest_distances_of_other_pairs_Å": {"Na–Ga": 3.6}, "lowest_mixture_of_other_formulas": [{"formula": "NaGaBr4", "space_group": "Pnma", "share_of_atoms": 0.8, "formation_energy_eV_per_atom": -1.247, "structure_is_from": "the Materials Project"}, {"formula": "NaBr", "space_group": "Fm-3m", "share_of_atoms": 0.133, "formation_energy_eV_per_atom": -1.8, "structure_is_from": "the Materials Project"}, {"formula": "Ga", "share_of_atoms": 0.067}], "energy_above_that_mixture_meV_per_atom": -22}, "structure": {"cell": {"a": 6.67, "b": 10.898, "c": 8.281, "beta": 90.97}, "sites": [["Na", "2a", 0, 0, 0], ["Na", "2d", 0.5, 0, 0.5], ["Ga", "2e", 0.0321, 0.25, 0.5355], ["Ga", "2e", 0.148, 0.25, 0.2604], ["Br", "2e", 0.6778, 0.25, 0.5756], ["Br", "2e", 0.8716, 0.25, 0.0699], ["Br", "4f", 0.1582, 0.0758, 0.6849], ["Br", "4f", 0.3516, 0.0797, 0.1814]], "relaxed_in": "r²SCAN+rVV10", "before_relaxation": {"source": "a guess, made by putting other elements into another crystal's structure, and relaxing or resizing it with learned potentials", "space_group": "P2_1/m", "cell": {"a": 6.858, "b": 11.017, "c": 8.389, "beta": 91.92}, "sites": [["Na", "2a", 0, 0, 0], ["Na", "2d", 0.5, 0, 0.5], ["Ga", "2e", 0.0367, 0.25, 0.5373], ["Ga", "2e", 0.1434, 0.25, 0.2648], ["Br", "2e", 0.6922, 0.25, 0.5765], ["Br", "2e", 0.876, 0.25, 0.0722], ["Br", "4f", 0.1632, 0.0774, 0.6849], ["Br", "4f", 0.3407, 0.0812, 0.1874]]}}, "notes_on_the_results": {"notes": ["Through its 6 Br, Na1 shares edges with 2 Ga, and corners with 6 Na (Na–Br–Na 129 to 138°) and 2 Ga. Through its 6 Br, Na2 shares corners with 6 Na (Na–Br–Na 128 to 133°) and 6 Ga. Through its 3 Br, Ga1 shares corners with 6 Na. Through its 3 Br, Ga2 shares edges with 2 Na, and corners with 2 Na.", "The relaxed crystal is itself among the listed phases, one built by analogy with a form of LiGaBr₃.", "No moments survive from a start with parallel spins.", "The band gap is direct, at the zone-boundary point k = (0, 0, 0.5). The valence bands are as high at a point near k = (0.13, 0, −0.43), to within 0.01 eV. Here k is in the reciprocal axes of the conventional cell."], "on_the_method": {"known_error": "On compounds with a large volume per atom in our tests, it missed measured formation enthalpies by 0.06 eV per atom and volumes by 1.7% on average. Its competing phases and elements may have used any of our builds. Put on one zero, their energies agreed within 0.13 meV per atom in nine of ten, but about one magnetic run in fifty ended in another state."}}, "run_times": {"relaxation_and_ground_state": ["The learned potential PET-MAD, first guess at the structure, which DFT may not use (20 atoms): 11 s on 4 vCPUs (AMD EPYC).", "r²SCAN+rVV10 single point, 2 runs (20 atoms): 7 s (18 k-points, spin-polarised) and 17 s (72 k-points) on 16 vCPUs.", "r²SCAN+rVV10 relaxation (20 atoms, 18 k-points, 6 steps): 19 s on 16 vCPUs (Intel Xeon).", "r²SCAN+rVV10 single point with band energies, 2 runs (20 atoms, 24 k-points): 6 s (bands at 18 k-points) and 20 s (bands at 68 k-points) on 16 vCPUs.", "Together these used 19 vCPU-minutes."]}}